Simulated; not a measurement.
{"title": "Selective deposition: WCl₅ [tungsten pentachloride] on a layer of the inhibitor aniline on bare W(110)", "layer": {"each_molecule_binds_by": "aniline → C₆H₆N* + ½ H₂", "molecules_in_the_full_cell": 4, "molecules_per_nm2": 2.7, "note": "The layer is taken as given here, whether or not it would form and last at a process's temperature."}, "notation": "A star marks what is bound to the surface, and an inhibitor's group is written as its formula in square brackets.", "series": [{"series": "Selective deposition: WCl₅ [tungsten pentachloride] on a layer of aniline on each surface", "what_changes": "the surface"}, {"series": "Selective deposition: each precursor on a layer of aniline on bare W(110)", "what_changes": "the precursor"}, {"series": "Selective deposition: WCl₅ [tungsten pentachloride] on a layer of each inhibitor on bare W(110)", "what_changes": "the inhibitor"}], "method": {"slab": "The slab was cut from the bulk crystal, with 4 atomic layers. The lowest 2 are held at the bulk's places. Its pattern was then repeated in a wider cell. Learned potentials proposed the layer's packing. For this record DFT relaxed all but the 42 held atoms of the slab's 136 (W₈₄C₂₄H₂₄N₄), in a periodic cell of 12.94 by 12.94 Å at 118° (1.48 nm²) that is 27.5 Å high. Those atoms and that height are the full layer's.", "dft": "Plane-wave PAW DFT, with a cutoff of 510 eV (around which the plane waves fade out), a 2×2 mesh of k-points shifted from Γ by 0.5 and 0.5 of a step, Gaussian smearing of 0.2 eV and a dipole correction. Each gas is one molecule in a box, at the same cutoff. Structures were converged on r²SCAN+rVV10's own forces, to 0.05 eV/Å, or at worst 0.1, unless a doubt says otherwise, by our optimiser, in which a learned potential only chooses the next point. Each energy is then a single point with a search for lower electronic states, magnetic ones included. The values in optB88-vdW and rev-vdW-DF2 are such single points on r²SCAN+rVV10's structures, and not those methods' own minima or saddles.", "search": "The structures were proposed by the potential PET-MAD (PET-MAD-S 1.6, learned from r²SCAN without spin), with D3(BJ) added. For binding, the whole precursor was dropped on the layer from up to 32 starts, and the lowest were briefly annealed with the layer. A reaction's own start counts as bound too, unless the potential's way in to it has a hump that would hinder it. A lower start behind such a hump is noted, or listed as a reaction if it binds by over 1.8 eV. Each search's energies count from the lowest, in DFT, of a few forms of the layer alone, among them any lower one that it had itself made. These reactions were searched, unless a note says otherwise: the sort that is fastest on the clean face and up to two others, at the roomiest places that the layer leaves, and the likeliest of a few sorts of attack on the inhibitor. For each, the precursor was lowered into the layer from up to 32 starts, held with its bonds half made, and annealed. The lowest structures were climbed to saddles, or scanned along those bonds. Where the top was low, the precursor was also drawn back out by stages, to look for a higher point on its way in. DFT then converged the best path's top and its products, but didn't follow the path between them. A saddle has a negative curvature in DFT along the reacting bonds, and may have soft unstable motions besides. Where none was reached, the top is a structure that springs held, without the springs' energy, which can lie above or below the true saddle. Where the way in has a top too, the values are for the one whose free energy at 500 K is estimated to be higher, and each rate takes whichever is higher by its own method and temperature. A second learned potential also annealed some of the best structures, and its structure is used where DFT found that clearly lower. A lower pose or path, or another reaction altogether, may exist.", "states": "All of these are r²SCAN+rVV10's, unless a key names another method. An atom's number is its place in the cell, and a bonded neighbour is any atom within about 1.3 times the sum of the covalent radii, which at a saddle can be a mere contact. Energies count from the surface before the step, with any arriving gas far away. Atoms' moments are Hirshfeld's. The dipole is the whole cell's, and is positive where its positive end is on top. The room above a site is the mean distance to the inhibitors' nearest heavy atom from points 1.5, 3 and 4.5 Å above it, each counted up to 6 Å. Positions are those of the precursor and the atoms that hold it, with the vacuum along +z.", "rates": "Rates are by transition-state theory, from each named method's energies on r²SCAN+rVV10's structures, with a value for each temperature. The spread is the range of the methods' logarithms. rev-vdW-DF2 and optB88-vdW are close kin, so their agreement shows little. Gases are ideal, with their translation, rigid rotation, symmetry number and spin. Vibrations from the clean face are r²SCAN+rVV10's harmonic ones for the same sort of state without the inhibitor, so they leave out any entropy that crowding takes. Estimated vibrations come from a rule of ours, which turns a gas's rigid motions into soft vibrations and is fitted to calculated ones, so their prefactors are only typical ones. On 919 calculated states, most of them outside that fit, it misses the free energy's thermal part by 12% on average (about 13-fold in a rate at 280 °C), and by far more with bulky ligands, so it's shifted to match a like calculated state where there is one. Every site is taken to cover 0.2 nm², to match the calculated one, to ignore its neighbours and to trap each molecule that strikes it while it's empty. Desorption follows from that by detailed balance. “At once” marks a constant over kT/h, about 10¹³ s⁻¹, where this theory fails and no spread is given. A reaction's rate is how fast an unreacted site is converted for good, if that were its only reaction. A product can fall back until its by-product leaves, or until a further step uses it up, which is assumed to take a second. Only the time that a site spends unreacted is counted, so a rate can exceed that step's. A reaction with no barrier, whose product lies below the bound molecule, is taken straight from the gas, with no wait as that molecule, so its rate is an upper limit. The rate includes the wait for a molecule, so it can't exceed the collisions, and methods that all reach that limit may still differ on the barrier. Tunnelling, other conformers and a weakly bound molecule's free gliding are left out, so the spread isn't the whole error. These are single steps on an ideal face, and not rates of growth."}, "known_errors": ["This method's transition states missed our check against measurements: r²SCAN+rVV10 put 18 of 19, mostly of small molecules on silicon and metals, lower against the gas than experiments do, and was off by 0.38 eV on average (76% of their mean size, or 3.7 decades in a rate at 250 °C), and rev-vdW-DF2 by 0.30 eV (59%). A second check judged r²SCAN+rVV10's mean errors by pass marks that we fixed beforehand. Its measurements are mostly of small molecules, and its desorptions mostly of weakly bound ones, near 200 K. The 55 free-energy barriers to desorption from metals were 22% off, mostly too high, which passes, but is no better than guessing one value for all (rev-vdW-DF2 was 30% off, mostly too low, and misses). Without Au and Ag r²SCAN+rVV10's error is 32%, which would miss. The 31 on bare oxides and graphite were 18% off, which passes (rev-vdW-DF2 was 29% off, and misses). The 20 prefactors of desorption were 1.5 decades off, mostly too high, which only just passes, but is no better than guessing one value for all. The 16 free-energy barriers to a first reaction on metals were 26% off, mostly too low, which misses (rev-vdW-DF2 was 26% off, mostly too low, and misses). The 14 free-energy barriers to a layer's decomposition on metals were 51% off, mostly too high, which misses, and is no better than guessing one value for all (rev-vdW-DF2 was 50% off, and misses). The worst was four times too high, in a perfect layer that left its fragments no free site, and 3 more layers gave no value. The 10 chances that a precursor reacts at a collision were 4.2 decades off, too high in 8, which misses, and is no better than guessing one value for all (rev-vdW-DF2 was 4.0 decades off, too high in 8, and misses). About half of those references are our estimates from the dose that saturates a face, whereas the calculation is for its best site. The 12 chances that H₂ or CH₄ reacts at a collision with a metal were 1.6 decades off, too high in 12, which passes (rev-vdW-DF2 was 1.0 decades off, too high in 10, and passes). The 43 full layers' densities were 27% off, which misses. On metals the outcome was right for 42 of 43 molecules that react on heating, and 18 of 27 that leave whole, which misses. Another 5 of its slowest cases hadn't ended. No rate was checked for a precursor of Mo, Ru or Hf, on a native oxide, or for any precursor on a layer.", "The layer is one packing in a small periodic cell, on an ideal slab, and a missing molecule repeats in every cell. A real layer has a range of gaps, and boundaries and dirt, and can spread aside to make room. A co-reactant can also change it, as by hydrolysing a silane's remaining ligands. So these numbers don't say whether a real film grows. No barrier in a layer has been checked against a measurement.", "Forty cases on layers were searched again, from another seed and with twice the effort. In r²SCAN+rVV10, 76 bound states moved by 0.06 eV on average (5% of the binding), and three were lower by 0.2 to 0.9 eV. 126 reactions' tops moved by 0.15 eV (13% of their mean distance from the gas's level): 12 were lower by 0.2 to 1.3 eV, and 14 higher by 0.2 to 1.0. So the fastest rate at 250 °C moved over a hundredfold on 17 of 75 faces. Both searches share their potentials and their rules for sites, and can miss the same path.", "Outside the rates, energies are electronic ones, extrapolated to no smearing, with no zero-point, thermal or entropy terms and no spin–orbit coupling. They hold for this slab and coverage, and the slab's size wasn't varied for this case.", "These are calculated steps on ideal slabs, and no forecast of whether or where a film grows, even where the methods agree. A rule that we built on such steps called 22 of 50 published cases of selective deposition rightly (44%), where always saying “no selectivity” gets 25."], "on_the_layer_with_one_molecule_missing": {"the_layer_alone": {"room_above_the_roomiest_site_Å": 4.0, "work_function_eV": 3.25, "dipole_e_Å": 1.47}, "binding": {"value": {"quantity": "adsorption energy of the whole precursor, which is negative where it binds", "eV": {"r²SCAN+rVV10": -5.02, "optB88-vdW": -4.54, "rev-vdW-DF2": -4.63}, "agreement": "The slab's 3 methods with dispersion agree on the sign, and span 0.48 eV, or 10% of r²SCAN+rVV10's value."}, "held_by": "bonding of its W to the face's W, bonding of its Cl to the face's W and hydrogen bonding of its Cl to an inhibitor's H", "shortest_distances_Å": {"its Cl to the face's W": 2.46, "its W to the face's W": 2.64}, "height_of_its_W_above_the_undisturbed_layer's_highest_heavy_atom_Å": 0.0, "bader_charge_of_the_bound_molecule_e": -1.84}, "reactions": [{"sort": "scission of its W–Cl bond", "equation": "WCl₅ → WCl₄* + Cl*", "outcome": "No barrier to the change of bonds was calculated, since in the learned potential this path's top lay over 0.4 eV under the gas, and the precursor didn't stay whole at its start.", "values": [{"quantity": "reaction energy with all the products on the surface, from the layer and the gas apart", "eV": {"r²SCAN+rVV10": -5.09, "optB88-vdW": -4.48, "rev-vdW-DF2": -4.59}, "agreement": "The slab's 3 methods with dispersion agree on the sign, and span 0.61 eV, or 12% of r²SCAN+rVV10's value."}], "states": [{"state": "the products on the surface", "energy_eV": -5.09, "lengths_Å": {"W124–Cl126": 3.02, "W124–W78": 2.89, "Cl126–W77": 2.43}, "height_of_its_W_above_the_undisturbed_layer's_highest_heavy_atom_Å": 0.0, "bonded_neighbours_Å": {"W77": "Cl126 2.43, 11 W at 2.65 to 3.23", "W78": "Cl129 2.52, 11 W at 2.70 to 3.18", "Cl126": "W77 2.43, W76 2.52, W73 2.63"}, "bader_charges_e": {"W77": 0.26, "W78": 0.16, "W124": 1.22, "Cl126": -0.64}, "moments_muB": {"cell": 0.77, "W77": -0.03, "W78": -0.04, "W124": 0.76, "Cl126": 0.01}, "work_function_eV": 4.1, "dipole_e_Å": 0.78}], "positions_Å": {"the products on the surface": "W66 12.38 8.26 12.66; W73 7.51 3.22 12.78; W76 10.24 1.66 12.60; W77 10.06 4.44 12.77; W78 9.77 7.15 12.74; W82 12.49 5.49 12.64; W124 10.67 5.66 15.06; Cl125 12.80 6.67 14.82; Cl126 9.40 2.96 14.59; Cl127 9.04 5.32 16.73; Cl128 11.93 4.17 16.47; Cl129 9.89 7.91 15.14"}}], "not_searched": ["No further reaction was searched, since in the learned potential the precursor reacts freely with the face itself."], "note_on_the_rates": "The bound precursor hardly leaves at these temperatures, so its metal is taken up however slowly it then reacts.", "rates": {"celsius": [250, 400, 550], "gas_pressure_Pa": 10, "log10_collisions_with_a_site_per_second": [4.1, 4.0, 4.0], "the_whole_molecule": {"vibrations": "estimated", "entropy_of_adsorption_J_per_mol_K_at_400_C_and_1_bar": -187, "desorption": {"log10_prefactor_per_second_at_400_C": 17.6, "arrhenius_activation_energy_eV_at_400_C": {"r²SCAN+rVV10": 4.89, "rev-vdW-DF2": 4.49, "optB88-vdW": 4.4}, "log10_rate_constant_per_second": {"r²SCAN+rVV10": [-29.5, -19.0, -12.4], "rev-vdW-DF2": [-25.7, -16.0, -9.9], "optB88-vdW": [-24.9, -15.4, -9.4], "spread": [4.6, 3.6, 3.0]}}, "log10_share_of_sites_taken_if_it_did_not_react": {"r²SCAN+rVV10": [0.0, 0.0, 0.0], "rev-vdW-DF2": [0.0, 0.0, 0.0], "optB88-vdW": [0.0, 0.0, 0.0], "spread": [0.0, 0.0, 0.0]}}, "reactions": [{"equation": "WCl₅ → WCl₄* + Cl*", "note": "No barrier was found on the path to its product, so its rate is an upper limit.", "vibrations": "from the clean face and estimated", "log10_chance_that_a_colliding_molecule_reacts_before_it_leaves": {"r²SCAN+rVV10": [0.0, 0.0, 0.0], "rev-vdW-DF2": [0.0, 0.0, 0.0], "optB88-vdW": [0.0, 0.0, 0.0], "spread": [0.0, 0.0, 0.0]}, "log10_rate_per_site_per_second": {"r²SCAN+rVV10": [4.1, 4.0, 4.0], "rev-vdW-DF2": [4.1, 4.0, 4.0], "optB88-vdW": [4.1, 4.0, 4.0], "spread": [0.0, 0.0, 0.0]}}]}}, "run_times": ["annealing of the layer with the learned potential PET-MAD and D3(BJ), 2 runs (123 to 136 atoms): 211 to 296 s each on 16 vCPUs (AMD EPYC, Intel Xeon).", "search for the precursor's poses on the layer with the learned potential PET-MAD and D3(BJ), 2 runs (129 to 142 atoms): 579 to 583 s each on 16 vCPUs (AMD EPYC).", "search for the precursor's reaction in the layer with the learned potential PET-MAD and D3(BJ), 2 runs (129 to 142 atoms): 1,123 to 3,285 s each on 16 vCPUs (AMD EPYC).", "r²SCAN+rVV10 relaxation of a molecule in the DFT code, with the learned potential PET-MAD choosing the steps (6 atoms): 146 s on 8 vCPUs (AMD EPYC).", "r²SCAN+rVV10 single point of a molecule in the DFT code, with a search for lower electronic states (6 atoms): 61 s on 8 vCPUs (AMD EPYC).", "r²SCAN+rVV10 relaxation, with the learned potential PET-MAD choosing the steps, 6 runs (129 to 142 atoms): 457 to 1,408 s each on 32 vCPUs (AMD EPYC, Intel Xeon).", "anneals by molecular dynamics, and relaxations with a learned potential, and not DFT, 2 runs (129 to 142 atoms): 59 to 124 s each on one shared H100.", "r²SCAN+rVV10 single point, with a search for lower electronic states, 4 runs (129 to 142 atoms): 532 to 845 s each on 32 vCPUs (Intel Xeon).", "r²SCAN+rVV10 relaxation, with the learned potential PET-MAD choosing the steps, 2 runs (123 to 136 atoms): 40 to 70 s each on 16 vCPUs (AMD EPYC).", "r²SCAN+rVV10 single point, with a search for lower electronic states, 2 runs (123 to 136 atoms): 584 to 814 s each on 16 vCPUs (AMD EPYC).", "rev-vdW-DF2 single point, with a search for lower electronic states, 2 runs (123 to 136 atoms): 1,110 to 1,400 s each on 16 vCPUs (Intel Xeon).", "optB88-vdW single point, with a search for lower electronic states, 2 runs (123 to 136 atoms): 488 to 503 s each on 16 vCPUs (AMD EPYC, Intel Xeon).", "rev-vdW-DF2 single point of a molecule in the DFT code, with a search for lower electronic states (6 atoms): 58 s on 8 vCPUs (AMD EPYC).", "optB88-vdW single point of a molecule in the DFT code, with a search for lower electronic states (6 atoms): 58 s on 8 vCPUs (AMD EPYC).", "rev-vdW-DF2 single point, with a search for lower electronic states, 4 runs (129 to 142 atoms): 219 to 348 s each on 32 vCPUs (AMD EPYC, Intel Xeon).", "optB88-vdW single point, with a search for lower electronic states, 4 runs (129 to 142 atoms): 187 to 287 s each on 32 vCPUs (AMD EPYC)."]}